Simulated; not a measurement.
{"formula": "Na14Mn2O9", "space_group": "P-3", "property": "infrared spectrum", "method": {"name": "r²SCAN+U (U = 1.7 eV on Mn), from the harmonic vibrations at Γ and the Born charges, with those charges from Berry phases, and with the electronic permittivity in HSE06", "program": "dft", "known_error": "In our tests of r²SCAN on 200 measured infrared and Raman lines of 41 crystals, half of the frequencies were within 1.6% and nine in ten within 7%, soft ones worst, but no intensity was compared with a measurement; none of those tests was on a magnet."}, "notes": ["In our tests HSE06's electronic permittivity was 5% below the measured one in MnO, and 7 to 25% below PBEsol+U's in four oxides.", "By symmetry, the optical modes are 12Ag + 12Eg, seen in Raman spectra alone; and 12Au + 12Eu, seen in infrared spectra alone.", "Only a few kinds of bond are examined in naming a mode's motion, so it may also stretch others.", "The lines are at their harmonic, transverse frequencies. Stability away from Γ wasn't calculated. Intensities are areas, averaged over directions and for a mole of the formula as it's written. A relative one has the largest as 100, and is null where symmetry forbids the line. Brackets give the direction of the field that is absorbed. Only the main shares of the kinetic energy are given.", "The remaining notes are on the crystal's structure and ground state.", "In our tests on oxides of divalent Mn or Ni, the gap in r²SCAN with a U was mostly too narrow, by up to 1.8 eV.", "r²SCAN+U can choose the wrong magnetic order, or give one to a crystal that really has none."], "caution": "Some of these results are doubtful; see the notes after them.", "structure": {"cell": {"a": 6.625, "c": 9.287}, "sites": [["Na", "2c", 0, 0, 0.2522], ["Na", "6g", 0.0398, 0.36, 0.0912], ["Na", "6g", 0.0663, 0.6901, 0.4088], ["Mn", "2d", "1/3", "2/3", 0.7379], ["O", "1a", 0, 0, 0], ["O", "2d", "1/3", "2/3", 0.9615], ["O", "6g", 0.0525, 0.6953, 0.6625]], "relaxed_in": "r²SCAN+U (U = 1.7 eV on Mn)", "starting_structure": "a measured one from the Crystallography Open Database"}, "values": {"infrared_active_lines": 24, "strongest_line_cm-1": 316, "its_intensity_km_per_mol": 1628, "total_intensity_km_per_mol": 7524, "highest_polar_longitudinal_frequency_cm-1": 506, "lines": [{"frequency_cm-1": 105, "symmetry": "Eg", "relative_intensity": null, "raman_active": true, "kinetic_energy": "Na 46%, Mn 35%, O 19%"}, {"frequency_cm-1": 114, "symmetry": "Eu (⊥ c)", "relative_intensity": 0, "raman_active": false, "kinetic_energy": "Na 79%, O 19%"}, {"frequency_cm-1": 130, "symmetry": "Au (∥ c)", "relative_intensity": 0, "raman_active": false, "kinetic_energy": "Na 87%"}, {"frequency_cm-1": 138, "symmetry": "Eu (⊥ c)", "relative_intensity": 6, "raman_active": false, "kinetic_energy": "Na 83%"}, {"frequency_cm-1": 139, "symmetry": "Eg", "relative_intensity": null, "raman_active": true, "kinetic_energy": "Na 89%"}, {"frequency_cm-1": 142, "symmetry": "Ag", "relative_intensity": null, "raman_active": true, "kinetic_energy": "Mn 52%, Na 42%"}, {"frequency_cm-1": 144, "symmetry": "Eg", "relative_intensity": null, "raman_active": true, "kinetic_energy": "Na 94%"}, {"frequency_cm-1": 167, "symmetry": "Ag", "relative_intensity": null, "raman_active": true, "kinetic_energy": "Na 90%"}, {"frequency_cm-1": 170, "symmetry": "Au (∥ c)", "relative_intensity": 0, "raman_active": false, "kinetic_energy": "Na 55%, Mn 37%"}, {"frequency_cm-1": 172, "symmetry": "Eu (⊥ c)", "relative_intensity": 0, "raman_active": false, "kinetic_energy": "Na 90%"}, {"frequency_cm-1": 180, "symmetry": "Ag", "relative_intensity": null, "raman_active": true, "kinetic_energy": "Na 72%, Mn 17%"}, {"frequency_cm-1": 183, "symmetry": "Eg", "relative_intensity": null, "raman_active": true, "kinetic_energy": "Na 76%, Mn 16%"}, {"frequency_cm-1": 185, "symmetry": "Eu (⊥ c)", "relative_intensity": 0, "raman_active": false, "kinetic_energy": "Na 66%, Mn 28%"}, {"frequency_cm-1": 190, "symmetry": "Au (∥ c)", "relative_intensity": 0, "raman_active": false, "kinetic_energy": "Na 94%"}, {"frequency_cm-1": 210, "symmetry": "Au (∥ c)", "relative_intensity": 0, "raman_active": false, "kinetic_energy": "Na 89%"}, {"frequency_cm-1": 211, "symmetry": "Eg", "relative_intensity": null, "raman_active": true, "kinetic_energy": "Na 85%"}, {"frequency_cm-1": 211, "symmetry": "Ag", "relative_intensity": null, "raman_active": true, "kinetic_energy": "Na 94%"}, {"frequency_cm-1": 215, "symmetry": "Eu (⊥ c)", "relative_intensity": 0, "raman_active": false, "kinetic_energy": "Na 71%, O 26%"}, {"frequency_cm-1": 219, "symmetry": "Eg", "relative_intensity": null, "raman_active": true, "kinetic_energy": "Na 79%, O 18%"}, {"frequency_cm-1": 223, "symmetry": "Au (∥ c)", "relative_intensity": 0, "raman_active": false, "kinetic_energy": "Na 80%, O 20%"}, {"frequency_cm-1": 230, "symmetry": "Ag", "relative_intensity": null, "raman_active": true, "kinetic_energy": "Na 86%"}, {"frequency_cm-1": 246, "symmetry": "Ag", "relative_intensity": null, "raman_active": true, "kinetic_energy": "Na 95%"}, {"frequency_cm-1": 255, "symmetry": "Eu (⊥ c)", "relative_intensity": 8, "raman_active": false, "kinetic_energy": "Na 80%, O 20%"}, {"frequency_cm-1": 258, "symmetry": "Ag", "relative_intensity": null, "raman_active": true, "kinetic_energy": "Na 62%, O 37%"}, {"frequency_cm-1": 259, "symmetry": "Au (∥ c)", "relative_intensity": 4, "raman_active": false, "kinetic_energy": "Na 59%, O 37%"}, {"frequency_cm-1": 272, "symmetry": "Eg", "relative_intensity": null, "raman_active": true, "kinetic_energy": "Na 77%"}, {"frequency_cm-1": 273, "symmetry": "Eu (⊥ c)", "relative_intensity": 58, "raman_active": false, "kinetic_energy": "Na 43%, O 41%, Mn 16%"}, {"frequency_cm-1": 280, "symmetry": "Eu (⊥ c)", "relative_intensity": 16, "raman_active": false, "kinetic_energy": "O 52%, Na 44%"}, {"frequency_cm-1": 281, "symmetry": "Au (∥ c)", "relative_intensity": 0, "raman_active": false, "kinetic_energy": "Na 79%"}, {"frequency_cm-1": 288, "symmetry": "Eg", "relative_intensity": null, "raman_active": true, "kinetic_energy": "Na 52%, O 46%"}, {"frequency_cm-1": 289, "symmetry": "Ag", "relative_intensity": null, "raman_active": true, "kinetic_energy": "Na 96%"}, {"frequency_cm-1": 298, "symmetry": "Au (∥ c)", "relative_intensity": 2, "raman_active": false, "kinetic_energy": "Na 54%, O 44%"}, {"frequency_cm-1": 300, "symmetry": "Ag", "relative_intensity": null, "raman_active": true, "kinetic_energy": "O 53%, Na 46%"}, {"frequency_cm-1": 309, "symmetry": "Eu (⊥ c)", "relative_intensity": 74, "raman_active": false, "kinetic_energy": "O 70%, Na 30%"}, {"frequency_cm-1": 309, "symmetry": "Eg", "relative_intensity": null, "raman_active": true, "kinetic_energy": "Na 60%, O 36%"}, {"frequency_cm-1": 315, "symmetry": "Eu (⊥ c)", "relative_intensity": 51, "raman_active": false, "kinetic_energy": "O 54%, Na 45%"}, {"frequency_cm-1": 316, "symmetry": "Au (∥ c)", "relative_intensity": 100, "raman_active": false, "kinetic_energy": "O 72%, Na 27%"}, {"frequency_cm-1": 328, "symmetry": "Eg", "relative_intensity": null, "raman_active": true, "kinetic_energy": "O 63%, Na 31%"}, {"frequency_cm-1": 336, "symmetry": "Eu (⊥ c)", "relative_intensity": 10, "raman_active": false, "kinetic_energy": "O 86%"}, {"frequency_cm-1": 337, "symmetry": "Eg", "relative_intensity": null, "raman_active": true, "kinetic_energy": "O 90%", "motion": "bends MnO₄ groups"}, {"frequency_cm-1": 354, "symmetry": "Au (∥ c)", "relative_intensity": 19, "raman_active": false, "kinetic_energy": "O 86%"}, {"frequency_cm-1": 374, "symmetry": "Ag", "relative_intensity": null, "raman_active": true, "kinetic_energy": "O 88%"}, {"frequency_cm-1": 408, "symmetry": "Eg", "relative_intensity": null, "raman_active": true, "kinetic_energy": "O 87%", "motion": "stretches Mn–O antisymmetrically"}, {"frequency_cm-1": 419, "symmetry": "Eu (⊥ c)", "relative_intensity": 86, "raman_active": false, "kinetic_energy": "O 88%", "motion": "stretches Mn–O antisymmetrically"}, {"frequency_cm-1": 429, "symmetry": "Ag", "relative_intensity": null, "raman_active": true, "kinetic_energy": "O 82%", "motion": "stretches Mn–O antisymmetrically"}, {"frequency_cm-1": 436, "symmetry": "Au (∥ c)", "relative_intensity": 23, "raman_active": false, "kinetic_energy": "O 86%", "motion": "stretches Mn–O antisymmetrically"}, {"frequency_cm-1": 491, "symmetry": "Ag", "relative_intensity": null, "raman_active": true, "kinetic_energy": "O 97%", "motion": "stretches Mn–O symmetrically"}, {"frequency_cm-1": 494, "symmetry": "Au (∥ c)", "relative_intensity": 0, "raman_active": false, "kinetic_energy": "O 96%", "motion": "stretches Mn–O symmetrically"}]}, "ground_state": {"method": "r²SCAN+U", "program": "dft", "energy_above_hull_meV_per_atom": 0, "magnetic_order": "ferromagnetic"}, "notes_on_the_results": {"notes": ["The second strongest line, at 419 cm⁻¹, is 86% as strong as the strongest, so a small error could make them change places.", "The Born charges, as means over directions and each element's atoms, are 0.93 for Na, 1.72 for Mn and −1.83 for O. A line's dipole needn't follow from the mean Born charges, since their principal values run from −2.34 to −1.58 for O."]}, "run_times": {"this_property": ["r²SCAN+U finite-difference Γ-point phonons with their ground state (25 atoms, 81 k-points, spin-polarised): 17 min on 16 vCPUs (Intel Xeon).", "r²SCAN+U single point with Berry-phase polarisation, 26 runs (25 atoms, 144 k-points, spin-polarised): 26 s to 2.7 min each on 16 vCPUs, summing to 37 min.", "HSE06 single point (25 atoms, 24 k-points, spin-polarised): 41 s on 16 vCPUs (AMD EPYC).", "HSE06 DFPT permittivity and Born charges with their ground state (25 atoms, 24 k-points, further k-points of its own for the field's response, spin-polarised): 14 min on 32 vCPUs (Intel Xeon).", "Together these used 22 vCPU-hours."]}}